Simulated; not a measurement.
{"formula": "Sr3GaN3", "space_group": "R3m", "property": "relaxed structure and formation energy", "method": {"name": "r²SCAN", "program": "dft", "known_error": "On compounds other than oxides and halides in our tests, it missed measured formation enthalpies by 0.06 eV per atom and volumes by 1.6% on average. Its competing phases and elements may have used any of our builds. Put on one zero, their energies agreed within 0.13 meV per atom in nine of ten, but about one magnetic run in fifty ended in another state."}, "notes": ["A learned potential took the relaxation's first steps, and DFT finished it. No distortion of lower symmetry was looked for, except any that an order of spins or orbitals brings, so the crystal may be unstable against one.", "The hull is built from a list of measured and predicted phases of these elements, in the same method. Most of those were relaxed by a learned potential and then loosely by DFT, which in a few left the potential's cell as it was.", "The formation energy is relative to fcc Sr (ferromagnetic in r²SCAN, unlike the real metal; the moments lower that metal by about 8 meV per Sr atom), α-Ga and N₂ molecules.", "The gap in r²SCAN is typically 20 to 30% too narrow, by our tests."], "structure": {"cell": {"a": 10.943, "c": 4.022}, "sites": [["Sr", "9b", 0.1518, 0.8482, 0], ["Ga", "3a", 0, 0, 0.8005], ["N", "9b", 0.2331, 0.7669, 0.5151]], "relaxed_in": "r²SCAN", "before_relaxation": {"source": "a calculated one from the Alexandria database", "space_group": "R3m", "cell": {"a": 11.048, "c": 4.041}, "sites": [["Sr", "9b", 0.1516, 0.8484, 0], ["Ga", "3a", 0, 0, 0.8033], ["N", "9b", 0.2329, 0.7671, 0.5181]]}}, "values": {"formation_energy_eV_per_atom": -0.693, "energy_above_hull_meV_per_atom": 112, "cohesive_energy_eV_per_atom": 3.92, "band_gap_eV": 1.35, "gap_is_direct": false, "least_direct_gap_eV": 1.41, "density_g_per_cm3": 4.47, "volume_Å3_per_atom": 19.86, "magnetic_order": "none", "dimensions_of_bonding": 3, "is_polar": true, "nearest_neighbours_Å": {"Ga–N": 1.91, "Sr–N": 2.49}, "neighbours": {"Sr": "4 N (1 at 2.49, 1 at 2.58 and 2 at 2.61 Å) [SrN₄, with angles of 78, 105, 106 and 129°]", "Ga": "3 N at 1.91 Å [GaN₃ trigonal plane]", "N": "1 Ga at 1.91 Å and 4 Sr (1 at 2.49, 1 at 2.58 and 2 at 2.61 Å)"}, "shortest_distances_of_other_pairs_Å": {"Sr–Ga": 2.99, "Sr–Sr": 3.47}, "lowest_mixture_of_other_formulas": [{"formula": "Sr6GaN5", "space_group": "P6_3/mcm", "share_of_atoms": 0.571, "formation_energy_eV_per_atom": -0.763, "structure_is_from": "the Materials Project"}, {"formula": "Sr3Ga2N4", "space_group": "Pnna", "share_of_atoms": 0.429, "formation_energy_eV_per_atom": -0.791, "structure_is_from": "the Materials Project"}], "energy_above_that_mixture_meV_per_atom": 82}, "measured": ["Measured on Sr3GaN3 (hexagonal, P63/m): density 4.616 g/cm³ (235 K, X-ray density).", "Measured on Sr3GaN3 (hexagonal, P63/m): density 4.616 g/cm³ (235 K, calculated from X-ray cell).", "Measured on Sr3GaN3 (P63/m): volume 19.25 Å³/atom (235 K, diffraction)."], "notes_on_the_results": {"notes": ["Through its 4 N, Sr shares an edge with 1 Ga, and corners with 12 Sr (Sr–N–Sr 86 to 146°) and 2 Ga. Through its 3 N, Ga shares edges with 3 Sr, and corners with 6 Sr.", "The crystal lies 112 meV per atom above another structure of this formula, a measured one (COD 4313275) in space group P6_3/m. That structure has a formation energy of −0.805 eV per atom and 19.2 Å³ per atom, and is listed with 14 atoms in its primitive cell. On its own mesh of k-points, that structure's gap is 0.9 eV in r²SCAN (a full calculation, which looks between those k-points, may find it up to 1 eV narrower, or closed).", "No moments survive from a start with parallel spins.", "The band gap is indirect, from a point near k = (0.02, 0.34, 0.02) to Γ. At their nearest, the two edges' k-points lie 0.23 Å⁻¹ apart. The least direct gap lies at Γ. Here k is in the reciprocal axes of the conventional cell."]}, "run_times": {"relaxation_and_ground_state": ["The learned potential PET-MAD, first guess at the structure, which DFT may not use (7 atoms): 14 s on 4 vCPUs (AMD EPYC).", "r²SCAN single point, 2 runs (7 atoms): 10 s (112 k-points, spin-polarised) and 11 s (320 k-points) on 4 vCPUs (Intel Xeon).", "r²SCAN relaxation (7 atoms, 112 k-points, 5 steps): 11 s on 4 vCPUs (Intel Xeon).", "r²SCAN single point with band energies, 3 runs (7 atoms, 112 k-points): from 7 s (bands at 14 k-points) to 11 s (bands at 61 k-points) on 4 vCPUs (Intel Xeon), summing to 26 s.", "Together these used 4.8 vCPU-minutes."]}}